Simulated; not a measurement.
{"formula": "Ta6S", "space_group": "P-1", "property": "electric field gradients and quadrupole couplings", "method": {"name": "r²SCAN", "program": "dft", "known_error": "In our tests on 74 crystals, 83 quadrupole couplings of various elements lay typically 10% from the measured ones, and within 25% four times in five, though small ones can be far off."}, "notes": ["The gradients are for atoms at rest. Vzz is the tensor's principal value of largest size. A coupling is the size of eQVzz/h, for the isotope's tabulated quadrupole moment Q (Stone, IAEA, INDC(NDS)-0833, 2021). A site's number counts its element's sites in the structure's order.", "Spin–orbit coupling is left out, which can move the gradients at and beside Ta. In our tests it moved some heavy elements' by next to nothing, and Bi's in Bi₂Se₃ by over half."], "caution": "Some of these results are doubtful; see the notes after them.", "structure": {"cell": {"a": 5.246, "b": 7.547, "c": 7.548, "alpha": 113.9, "beta": 98.35, "gamma": 109.03}, "sites": [["Ta", "1a", 0, 0, 0], ["Ta", "1d", 0.5, 0, 0], ["Ta", "2i", 0.0022, 0.3707, 0.2949], ["Ta", "2i", 0.1498, 0.721, 0.1501], ["Ta", "2i", 0.2284, 0.0641, 0.6911], ["Ta", "2i", 0.441, 0.2262, 0.4092], ["Ta", "2i", 0.4719, 0.4248, 0.1362], ["S", "2i", 0.0734, 0.3001, 0.585]], "relaxed_in": "r²SCAN", "starting_structure": "a measured one from the Crystallography Open Database"}, "values": {"sites": {"Ta1": {"Vzz_1e21_V_per_m2": 13.8, "asymmetry": 0.78, "isotope": "181Ta", "quadrupole_coupling_size_MHz": 1055, "highest_NQR_line_MHz": 211}, "Ta2": {"Vzz_1e21_V_per_m2": 10.8, "asymmetry": 0.4, "isotope": "181Ta", "quadrupole_coupling_size_MHz": 827, "highest_NQR_line_MHz": 174}, "Ta3": {"Vzz_1e21_V_per_m2": -8.01, "asymmetry": 0.97, "isotope": "181Ta", "quadrupole_coupling_size_MHz": 614, "highest_NQR_line_MHz": 118}, "Ta4": {"Vzz_1e21_V_per_m2": 14.1, "asymmetry": 0.95, "isotope": "181Ta", "quadrupole_coupling_size_MHz": 1084, "highest_NQR_line_MHz": 210}, "Ta5": {"Vzz_1e21_V_per_m2": 7.73, "asymmetry": 0.89, "isotope": "181Ta", "quadrupole_coupling_size_MHz": 593, "highest_NQR_line_MHz": 116}, "Ta6": {"Vzz_1e21_V_per_m2": -16.1, "asymmetry": 0.78, "isotope": "181Ta", "quadrupole_coupling_size_MHz": 1231, "highest_NQR_line_MHz": 247}, "Ta7": {"Vzz_1e21_V_per_m2": 11.4, "asymmetry": 0.65, "isotope": "181Ta", "quadrupole_coupling_size_MHz": 874, "highest_NQR_line_MHz": 179}, "S": {"Vzz_1e21_V_per_m2": 1.84, "asymmetry": 0.47, "Vzz_axis": "at 85° to its shortest bond (to Ta)", "isotope": "33S", "quadrupole_coupling_size_MHz": 3.1, "highest_NQR_line_MHz": 1.6}}}, "ground_state": {"method": "r²SCAN", "program": "dft", "energy_above_hull_meV_per_atom": 0, "magnetic_order": "none"}, "notes_on_the_results": {"notes": ["By Löwdin's projections, S's p orbital along the axis of Vzz holds 1.45 electrons, and the two across it 1.46 each on average. These counts move charge from anions to cations, so they compare only between sites with like neighbours, and to about 0.03 electron. So small an imbalance says little about the gradient.", "At Ta1, Ta2, Ta3, Ta4, Ta5, Ta6 and Ta7, a coarser mesh of k-points may change the gradient by up to a quarter, or by 0.04 × 10²¹ V/m² where it is small.", "Where the asymmetry is near 1, Vzz's sign and axis say little."]}, "run_times": {"this_property": ["r²SCAN single point with electric field gradients, 2 runs (14 atoms): 18 s (384 k-points) and 36 s (864 k-points) on 16 vCPUs (AMD EPYC).", "r²SCAN single point (14 atoms, 384 k-points): 94 s on 16 vCPUs (Intel Xeon).", "Together these used 39 vCPU-minutes."]}}